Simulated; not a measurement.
{"material": "Cu(111) on InTaO₄(010) (wolframite structure)", "family": "metal films on oxides and halides", "design": {"metal": "Cu(111)", "substrate": "InTaO4(010)"}, "interface": "Cu(111) on InTaO₄(010) (wolframite structure)", "metal_structure": "fcc", "model": "A clean film on a clean face, at 0 K. It is strained to a common cell with at least six of its atoms to a layer, and never to a smaller one or a multiple of that, even where the two lattices match, so it usually meets the face at many different sites. The work of adhesion is the work to part them, or twice the metal's surface energy if that is less. The contact angle follows from it by the Young–Dupré equation.", "method": "r²SCAN+rVV10 with PAW at 450 eV, in the DFT code. The learned potential PET-MAD searched for the face's reconstruction and the film's placing, and DFT relaxed the lowest that it found, with the ceramic's lower half held and the film's outer layers rigid. There is no dipole correction. Each material's crystal and surface energy, and an insulator's band edges, were calculated once beforehand, and aren't among this design's timed runs.", "check_against_measurements": {"summary": "The work of adhesion was compared with published wetting, mostly read at second hand (Harding 1970, Ogino 1973, Li 1992, Gladkikh 2015, and others). Nearly all is of liquid drops, whose works were divided by 0.78, the median ratio of the liquids' measured tensions to the calculated surface energies. On 46 pairs, changes were 0.73 J/m² off, against 0.84 for predicting none, but changes of substrate alone were no better than predicting none, and Fe, Co and Ni on silica came out about 1 J/m² too low. So the least change is supported only for a change of metal. A single contact angle, fitted to all pairs, does better, at 0.60. Pairs that reacted in the laboratory were left out, though some are allowed here, such as Ti on MgO. The angle was not scored, and the height and the barrier are unchecked. Three pairs that were found later, on Y₂O₃ and BaTiO₃, were missed by 0.4 to 0.6 J/m², and leave those figures nearly as they are. Only 16 of the listed crystals were compared, so the rest are unchecked, as are films of Sb, Bi and compounds.", "properties": {"work of adhesion": {"bar": "missed, with an error in a change of 0.73 J/m² where at most 0.45 was allowed, and 73% of signs right where 80% were needed", "least_change_taken_as_resolved": "0.8 J/m²"}}, "failed": {"a work of adhesion's change between two substrates": "an error in a change of 0.68 J/m², against a bar of 0.45 and 0.60 for predicting no change"}}, "warnings": ["There is no Hubbard U, and no spin unless the metal is a magnet, so electrons that pass to the oxide's cations are poorly described."], "work_of_adhesion_J_per_m2": 1.34, "work_to_part_J_per_m2": 1.34, "work_to_part_before_sides_relax_J_per_m2": 1.86, "work_to_part_by_PET_MAD_J_per_m2": 1.02, "given_back_as_sides_relax_J_per_m2": {"film": 0.05, "ceramic": 0.46}, "contact_angle_degrees": 106, "metal_surface_energy_J_per_m2": 1.85, "ceramic_surface_energy_mean_of_both_faces_J_per_m2": 1.17, "first_layer_above_highest_ceramic_atom_angstrom": 1.87, "first_layer_to_nearest_ceramic_atom": {"Cu–O": {"least_angstrom": 2.02, "mean_angstrom": 2.42, "film_atoms": 13, "film_atoms_near_the_least": 7, "near_means_within_angstrom": 0.35}, "Cu–In": {"least_angstrom": 2.57, "mean_angstrom": 3.02, "film_atoms": 13, "film_atoms_near_the_least": 7, "near_means_within_angstrom": 0.35}, "Cu–Ta": {"least_angstrom": 3.24, "mean_angstrom": 3.8, "film_atoms": 13, "film_atoms_near_the_least": 4, "near_means_within_angstrom": 0.35}}, "in_the_top_angstrom_of_a_cell_of_the_bare_face": "2 O and 1 In", "area_angstrom2": 74.7, "film_principal_strains": [0.0522, -0.0055], "angle_as_laid_between_film_shortest_in_plane_bond_and_face_shortest_repeat_degrees": 8.7, "k_mesh": [4, 3, 1], "electron_barrier_with_HSE06_edges_eV": 1.95, "ceramic_HSE06_gap_on_its_mesh_eV": 5.46, "barrier_range_over_the_middle_atoms_eV": 0.13, "barrier_definition": "The bulk's HSE06 conduction edge, lined up on the electrostatic potential at the slab's middle atoms, less the slab's r²SCAN+rVV10 Fermi level. The range is the span of those atoms' line-ups. That span is between single sites of a thin, relaxed slab, and isn't the mean's error. In 173 test designs the innermost atoms alone moved the mean by at most about 0.25 eV.", "bulk_HSE06_and_r2SCAN_edges_seconds_on_16_CPUs": 35, "crystals": ["InTaO₄ is indexed in P2/c, with a = 4.831 Å, b = 5.777 Å, c = 5.155 Å, β = 91.3°, as DFT relaxed it. It started from the Crystallography Open Database's entry 4329321, which PET-MAD relaxed first."], "structure_relaxed_by_PET_MAD": {"cell_angstrom": [[-5.045, -4.83, 0.0], [5.374, -9.66, 0.0], [0.0, 0.0, 29.305]], "elements": ["O", "O", "O", "O", "O", "O", "In", "In", "In", "Ta", "Ta", "Ta", "O", "O", "O", "O", "O", "O", "O", "O", "O", "O", "O", "O", "Ta", "Ta", "Ta", "In", "In", "In", "O", "O", "O", "O", "O", "O", "O", "O", "O", "O", "O", "O", "In", "In", "In", "Ta", "Ta", "Ta", "O", "O", "O", "O", "O", "O", "O", "O", "O", "O", "O", "O", "Ta", "Ta", "Ta", "In", "In", "In", "O", "O", "O", "O", "O", "O", "Cu", "Cu", "Cu", "Cu", "Cu", "Cu", "Cu", "Cu", "Cu", "Cu", "Cu", "Cu", "Cu", "Cu", "Cu", "Cu", "Cu", "Cu", "Cu", "Cu", "Cu", "Cu", "Cu", "Cu", "Cu", "Cu", "Cu", "Cu", "Cu", "Cu", "Cu", "Cu", "Cu", "Cu", "Cu", "Cu", "Cu", "Cu", "Cu", "Cu", "Cu", "Cu", "Cu", "Cu", "Cu", "Cu", "Cu", "Cu", "Cu", "Cu", "Cu", "Cu"], "positions_angstrom": [[-2.074, -8.403, 5.5], [-2.184, -3.574, 5.5], [3.08, -8.403, 5.5], [-0.171, -6.083, 5.501], [-0.28, -1.253, 5.501], [-0.061, -10.913, 5.501], [1.401, -4.828, 6.025], [-3.754, -4.828, 6.025], [1.51, -9.658, 6.025], [-1.123, -7.243, 6.626], [-1.232, -2.413, 6.626], [-1.013, -12.073, 6.626], [0.352, -3.476, 7.151], [0.571, -13.135, 7.151], [0.461, -8.306, 7.151], [-2.707, -6.182, 7.151], [2.557, -11.011, 7.151], [2.448, -6.182, 7.151], [-0.166, -6.201, 8.292], [-0.276, -1.372, 8.292], [-0.057, -11.031, 8.292], [-2.081, -8.287, 8.292], [-2.19, -3.458, 8.292], [3.074, -8.287, 8.292], [-3.701, -7.245, 8.741], [1.563, -12.075, 8.741], [1.454, -7.245, 8.741], [-1.07, -9.66, 9.555], [-1.179, -4.83, 9.555], [4.085, -9.66, 9.555], [-2.951, -5.992, 9.925], [2.314, -10.822, 9.925], [2.204, -5.992, 9.925], [0.592, -3.668, 9.925], [0.811, -13.327, 9.925], [0.702, -8.497, 9.925], [-1.876, -8.494, 11.301], [-1.976, -3.664, 11.316], [3.279, -8.501, 11.3], [-0.372, -5.99, 11.308], [-0.483, -1.162, 11.318], [-0.262, -10.821, 11.308], [1.392, -4.818, 11.617], [-3.754, -4.826, 11.602], [1.513, -9.665, 11.62], [-1.123, -7.249, 12.491], [-1.23, -2.414, 12.51], [-1.022, -12.073, 12.487], [0.407, -3.462, 12.946], [0.616, -13.127, 12.898], [0.503, -8.305, 12.923], [-2.764, -6.191, 12.898], [2.498, -11.037, 12.928], [2.387, -6.201, 12.889], [-0.188, -6.18, 14.108], [-0.3, -1.356, 14.139], [-0.106, -11.041, 14.125], [-2.044, -8.289, 14.103], [-2.156, -3.463, 14.125], [3.085, -8.312, 14.094], [-3.671, -7.191, 14.476], [1.532, -12.115, 14.466], [1.458, -7.228, 14.456], [-1.049, -9.628, 15.404], [-1.106, -4.771, 15.386], [4.025, -9.672, 15.404], [-2.854, -6.057, 15.736], [2.23, -10.926, 15.762], [2.217, -6.039, 15.691], [0.668, -3.513, 15.825], [0.822, -13.318, 15.745], [0.751, -8.347, 15.831], [2.373, -23.461, 17.623], [2.072, -26.008, 17.662], [0.625, -19.435, 17.734], [0.318, -22.039, 17.641], [-0.023, -24.643, 17.85], [4.698, -22.389, 17.712], [-0.946, -15.306, 17.861], [-1.356, -17.941, 17.799], [-1.696, -20.527, 17.647], [3.074, -18.304, 17.778], [2.706, -20.844, 17.665], [1.344, -14.162, 17.582], [0.961, -16.889, 17.639], [3.203, -22.289, 19.686], [2.843, -24.881, 19.734], [1.524, -18.201, 19.724], [1.191, -20.816, 19.69], [0.869, -23.378, 19.738], [0.538, -26.018, 19.73], [-0.124, -14.088, 19.764], [-0.484, -16.73, 19.758], [-0.852, -19.356, 19.744], [-1.155, -21.894, 19.709], [3.512, -19.714, 19.768], [-2.868, -17.833, 19.7], [1.826, -15.605, 19.632], [4.054, -21.09, 21.749], [3.717, -23.691, 21.749], [2.376, -17.004, 21.749], [2.038, -19.604, 21.749], [1.7, -22.205, 21.749], [1.363, -24.806, 21.749], [0.697, -12.917, 21.749], [0.359, -15.518, 21.749], [0.022, -18.118, 21.749], [-0.316, -20.719, 21.749], [-0.654, -23.32, 21.749], [-1.995, -16.632, 21.749], [-2.332, -19.233, 21.749], [2.26, -23.567, 23.805], [1.922, -26.168, 23.805], [0.581, -19.48, 23.805], [0.244, -22.081, 23.805], [-0.094, -24.682, 23.805], [4.614, -22.453, 23.805], [-1.098, -15.394, 23.805], [-1.435, -17.994, 23.805], [-1.773, -20.595, 23.805], [2.935, -18.366, 23.805], [2.597, -20.966, 23.805], [1.256, -14.279, 23.805], [0.919, -16.88, 23.805]]}, "structure_relaxed_by_DFT": {"cell_angstrom": [[-5.045, -4.83, 0.0], [5.374, -9.66, 0.0], [0.0, 0.0, 29.305]], "elements": ["O", "O", "O", "O", "O", "O", "In", "In", "In", "Ta", "Ta", "Ta", "O", "O", "O", "O", "O", "O", "O", "O", "O", "O", "O", "O", "Ta", "Ta", "Ta", "In", "In", "In", "O", "O", "O", "O", "O", "O", "O", "O", "O", "O", "O", "O", "In", "In", "In", "Ta", "Ta", "Ta", "O", "O", "O", "O", "O", "O", "O", "O", "O", "O", "O", "O", "Ta", "Ta", "Ta", "In", "In", "In", "O", "O", "O", "O", "O", "O", "Cu", "Cu", "Cu", "Cu", "Cu", "Cu", "Cu", "Cu", "Cu", "Cu", "Cu", "Cu", "Cu", "Cu", "Cu", "Cu", "Cu", "Cu", "Cu", "Cu", "Cu", "Cu", "Cu", "Cu", "Cu", "Cu", "Cu", "Cu", "Cu", "Cu", "Cu", "Cu", "Cu", "Cu", "Cu", "Cu", "Cu", "Cu", "Cu", "Cu", "Cu", "Cu", "Cu", "Cu", "Cu", "Cu", "Cu", "Cu", "Cu", "Cu", "Cu", "Cu"], "positions_angstrom": [[-2.074, -8.403, 5.5], [-2.184, -3.574, 5.5], [3.08, -8.403, 5.5], [-0.171, -6.083, 5.501], [-0.28, -1.253, 5.501], [-0.061, -10.913, 5.501], [1.401, -4.828, 6.025], [-3.754, -4.828, 6.025], [1.51, -9.658, 6.025], [-1.123, -7.243, 6.626], [-1.232, -2.413, 6.626], [-1.013, -12.073, 6.626], [0.352, -3.476, 7.151], [0.571, -13.135, 7.151], [0.461, -8.306, 7.151], [-2.707, -6.182, 7.151], [2.557, -11.011, 7.151], [2.448, -6.182, 7.151], [-0.166, -6.201, 8.292], [-0.276, -1.372, 8.292], [-0.057, -11.031, 8.292], [-2.081, -8.287, 8.292], [-2.19, -3.458, 8.292], [3.074, -8.287, 8.292], [-3.701, -7.245, 8.741], [1.563, -12.075, 8.741], [1.454, -7.245, 8.741], [-1.07, -9.66, 9.555], [-1.179, -4.83, 9.555], [4.085, -9.66, 9.555], [-2.951, -5.992, 9.925], [2.314, -10.822, 9.925], [2.204, -5.992, 9.925], [0.592, -3.668, 9.925], [0.811, -13.327, 9.925], [0.702, -8.497, 9.925], [-1.878, -8.487, 11.274], [-1.976, -3.658, 11.295], [3.276, -8.495, 11.278], [-0.364, -5.993, 11.283], [-0.48, -1.165, 11.296], [-0.259, -10.822, 11.285], [1.393, -4.812, 11.638], [-3.754, -4.822, 11.615], [1.515, -9.664, 11.64], [-1.12, -7.248, 12.48], [-1.228, -2.41, 12.505], [-1.021, -12.069, 12.481], [0.4, -3.458, 12.938], [0.61, -13.123, 12.879], [0.495, -8.306, 12.914], [-2.748, -6.186, 12.877], [2.507, -11.037, 12.921], [2.397, -6.197, 12.882], [-0.185, -6.174, 14.083], [-0.297, -1.342, 14.115], [-0.108, -11.041, 14.103], [-2.047, -8.288, 14.07], [-2.15, -3.463, 14.107], [3.081, -8.318, 14.066], [-3.663, -7.17, 14.477], [1.531, -12.122, 14.473], [1.458, -7.229, 14.463], [-1.06, -9.62, 15.401], [-1.078, -4.752, 15.39], [4.01, -9.666, 15.411], [-2.835, -6.035, 15.706], [2.2, -10.933, 15.759], [2.195, -6.03, 15.683], [0.715, -3.493, 15.818], [0.842, -13.355, 15.712], [0.781, -8.361, 15.825], [2.361, -23.461, 17.608], [2.046, -26.026, 17.656], [0.617, -19.452, 17.729], [0.303, -22.04, 17.639], [-0.033, -24.651, 17.833], [4.678, -22.385, 17.698], [-0.963, -15.312, 17.848], [-1.357, -17.93, 17.765], [-1.706, -20.53, 17.643], [3.062, -18.301, 17.748], [2.698, -20.852, 17.666], [1.335, -14.16, 17.585], [0.951, -16.88, 17.642], [3.19, -22.305, 19.669], [2.836, -24.886, 19.713], [1.52, -18.213, 19.696], [1.186, -20.83, 19.673], [0.863, -23.391, 19.707], [0.528, -26.028, 19.706], [-0.128, -14.096, 19.737], [-0.494, -16.74, 19.733], [-0.86, -19.359, 19.715], [-1.168, -21.91, 19.689], [3.505, -19.721, 19.748], [-2.87, -17.842, 19.672], [1.821, -15.615, 19.623], [4.045, -21.106, 21.711], [3.708, -23.707, 21.711], [2.366, -17.02, 21.711], [2.029, -19.62, 21.711], [1.691, -22.221, 21.711], [1.354, -24.822, 21.711], [0.688, -12.933, 21.711], [0.35, -15.534, 21.711], [0.013, -18.134, 21.711], [-0.325, -20.735, 21.711], [-0.663, -23.336, 21.711], [-2.004, -16.648, 21.711], [-2.341, -19.249, 21.711], [2.251, -23.583, 23.767], [1.913, -26.184, 23.767], [0.572, -19.496, 23.767], [0.234, -22.097, 23.767], [-0.103, -24.698, 23.767], [4.605, -22.469, 23.767], [-1.107, -15.41, 23.767], [-1.444, -18.01, 23.767], [-1.782, -20.611, 23.767], [2.926, -18.382, 23.767], [2.588, -20.983, 23.767], [1.247, -14.295, 23.767], [0.91, -16.896, 23.767]]}, "run_times": ["search of a film's placings with PET-MAD (124 atoms): 110 s on 16 vCPUs (AMD EPYC).", "r²SCAN+rVV10 relaxation of a slab, 5 runs (52 to 124 atoms): 52 to 687 s each on 16 vCPUs (AMD EPYC).", "r²SCAN+rVV10 levels of a slab (124 atoms): 187 s on 16 vCPUs (Intel Xeon)."]}